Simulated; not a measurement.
{"formula": "K3IO5", "space_group": "P4/nmm", "property": "orbital make-up of the electronic states", "method": {"name": "r²SCAN, with Löwdin's projections of the states", "program": "our DFT code", "known_error": "In our tests on 61 crystals, our DFT code and VASP agreed within 0.05 eV on a centre and 1 point on a share nine times in ten, but another choice of orbitals often changes a share by 10 to 60% of itself, and typically moves a centre by 0.1 eV, or by 0.3 for an early metal's d and 0.7 for a metal's p."}, "notes": ["Our DFT code projects the states on free atoms' orbitals, made orthogonal by Löwdin's method, and our own script averages over energy, so counts and shares are approximate.", "A shell's centre is the mean energy of the middle 80% of its filled states, over all its element's atoms, and its marks are the means around their 10% and 90% points. Its count includes its share of the bonds, so a formally empty shell has one too.", "What a shell has below the lowest energy that is counted, as in the 2s bands of N, O and F, is left out, so its count can be short.", "Energies are from the valence-band top, and states are counted down to −12 eV, or −17 for K 3p. A shell may have gaps between its marks, so its centre is a mean and needn't be a level. Weight in a distant band can pull a mark far out, and the centre too.", "The shares of the highest filled and the lowest empty state are means over any states that are degenerate with them. Those within 0.3 eV can differ, since a flatter band nearby can outweigh that state.", "These states are calculated without spin–orbit coupling, which would split I 5p.", "The remaining notes are on the crystal's structure and ground state.", "The gap in r²SCAN is typically 20 to 30% too narrow, by our tests."], "caution": "Some of these results are doubtful; see the notes after them.", "values": {"filled_shells": {"K 3p": {"electrons_per_atom": 6.0, "centre_eV": -12.19, "lower_mark_eV": -12.6, "upper_mark_eV": -11.7}, "I 5p": {"electrons_per_atom": 1.5, "centre_eV": -5.79, "lower_mark_eV": -6.0, "upper_mark_eV": -5.4}, "O 2p": {"electrons_per_atom": 5.0, "centre_eV": -2.28, "lower_mark_eV": -5.5, "upper_mark_eV": -0.8}}, "shares_within_0.3_eV_of_the_valence_band_top_percent": {"O 2p": 99, "the rest": 1}, "shares_within_0.3_eV_of_the_conduction_band_bottom_percent": {"O 2p": 45, "I 5p": 5, "the rest": 50}, "shares_of_the_highest_filled_state_percent": {"O 2p": 100}, "shares_of_the_lowest_empty_state_percent": {"O 2p": 41, "I 5p": 4, "the rest": 55}}, "structure": {"origin_choice": 2, "cell": {"a": 6.233, "c": 8.121}, "sites": [["K", "2a", 0.75, 0.25, 0], ["K", "2b", 0.75, 0.25, 0.5], ["K", "2c", 0.25, 0.25, 0.2101], ["I", "2c", 0.25, 0.25, 0.7413], ["O", "2c", 0.25, 0.25, 0.5196], ["O", "8j", 0.0444, 0.0444, 0.7874]], "relaxed_in": "r²SCAN", "starting_structure": "a calculated one from the Materials Project"}, "ground_state": {"method": "r²SCAN", "program": "our DFT code", "energy_above_hull_meV_per_atom": 18, "magnetic_order": "none"}, "notes_on_the_results": {"notes": ["The highest energy at which K 3p holds most of the states is −11.66 eV, and the next band begins 1.20 eV above that.", "The rest of the states lies in shells that aren't named, such as most elements' outer s, or in no orbital, as between the atoms. At the conduction-band bottom it is so large that the named shells are a poor description. Most metals' empty p shells aren't projected on, so their neighbours' counts and shares take in part of that weight.", "The remaining notes are on the crystal's structure and ground state.", "The crystal's relaxation began in space group P4/ncc with 36 atoms in the primitive cell, and ended within 0.03 Å of the higher symmetry of space group P4/nmm.", "The crystal lies 18 meV per atom above another structure of this formula, one built by analogy in space group P3_121."]}, "run_times": {"this_property": ["Our DFT code, r²SCAN single point with density of states (18 atoms, 48 k-points, 567-point k-mesh for the density of states): 15 s on 16 vCPUs (AMD EPYC)."]}}